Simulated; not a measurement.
{"formula": "YIn3S6", "space_group": "P2_1/m", "property": "Seebeck coefficient against doping and temperature", "of": {"carriers": "electrons"}, "method": {"name": "Boltzmann equation at a constant relaxation time, on HSE06's bands with spin–orbit coupling, as our own script fitted them to its levels and r²SCAN's", "program": "The DFT code and BoltzTraP2 26.3.1", "known_error": "In our only tests with gaps over 1 eV in r²SCAN, on three oxides and TiCoSb, whose gaps reach 2.2 eV, it fell short of all 14 measured coefficients, typically by a third. Our checks add no k-points between the lines that a note describes, so a value can occasionally be off by several times what they show, above all where many bands cross near an edge, as in a supercell."}, "notes": ["Each mass is that of one parabolic band with as many electrons and the same conductivity or Seebeck coefficient.", "The values without an axis are for grains of all orientations side by side. In so low a symmetry the axes are the conductivity's principal ones, which are found anew at each doping and temperature.", "While one sign of carrier conducts, the coefficient depends on how the relaxation time changes with energy, and not on its length. The second set of values has scattering in proportion to the density of states, which in doped crystals missed measurements by more, nearly always falling short, and sometimes had the wrong sign.", "Doping only moves the Fermi level in the static crystal's bands, which is crude at 10²¹ per cm³. Phonon drag and polarons are left out, and whether the crystal can be so doped or so heated isn't calculated.", "The remaining notes are on the crystal's structure and ground state.", "The gap in r²SCAN is typically 20 to 30% too narrow, by our tests."], "caution": "Some of these results are doubtful; see the notes after them.", "values": {"net_doping_per_cm3": [1e+18, 1e+19, 1e+20, 1e+21], "seebeck_coefficient_microvolt_per_K": {"300 K": [-291, -121, -64, null], "600 K": [-403, -221, -111, -39], "900 K": [-495, -305, -158, -68]}, "seebeck_coefficient_with_scattering_by_density_of_states_microvolt_per_K": {"300 K": [-240, -75, 45, null], "600 K": [-326, -139, 9, 55], "900 K": [-393, -200, -33, 50]}, "seebeck_coefficient_by_axis_microvolt_per_K": {"best conducting": {"300 K": [-292, -122, -75, null], "600 K": [-413, -232, -124, -25], "900 K": [-509, -319, -168, -71]}, "second": {"300 K": [-292, -123, -70, null], "600 K": [-409, -228, -121, -39], "900 K": [-505, -315, -166, -53]}, "third": {"300 K": [-287, -115, -19, null], "600 K": [-379, -191, -53, -107], "900 K": [-452, -260, -106, -117]}}, "conductivity_over_relaxation_time_1e18_per_ohm_m_s": {"300 K": [0.13, 1.2, 7.8, null], "600 K": [0.11, 1.0, 6.8, 23], "900 K": [0.078, 0.74, 5.5, 22]}, "conductivity_over_relaxation_time_by_axis_1e18_per_ohm_m_s": {"best conducting": {"300 K": [0.14, 1.3, 10, null], "600 K": [0.12, 1.2, 8.8, 32], "900 K": [0.094, 0.9, 7.2, 30]}, "second": {"300 K": [0.14, 1.3, 9.4, null], "600 K": [0.12, 1.2, 8.3, 30], "900 K": [0.091, 0.87, 6.8, 29]}, "third": {"300 K": [0.1, 0.95, 4.1, null], "600 K": [0.08, 0.72, 3.3, 6.1], "900 K": [0.049, 0.45, 2.6, 7.0]}}, "fermi_level_above_the_conduction_band_bottom_eV": {"300 K": [-0.02, 0.07, 0.25, null], "600 K": [-0.11, 0.03, 0.22, 0.49], "900 K": [-0.24, -0.05, 0.16, 0.45]}, "conductivity_mass_in_electron_masses": {"300 K": [0.22, 0.23, 0.36, null], "600 K": [0.26, 0.28, 0.41, 1.2], "900 K": [0.36, 0.38, 0.51, 1.3]}, "seebeck_mass_in_electron_masses": {"300 K": [0.2, 0.21, 0.47, null], "600 K": [0.25, 0.27, 0.44, 0.65], "900 K": [0.34, 0.35, 0.47, 0.77]}, "highest_power_factor_over_relaxation_time_1e10_W_per_m_K2_s": {"300 K": 3.6, "600 K": 8.6, "900 K": 14}, "doping_at_that_power_factor_per_cm3": {"300 K": 2e+20, "600 K": 1e+20, "900 K": 2e+20}, "seebeck_coefficient_at_that_power_factor_microvolt_per_K": {"300 K": -58, "600 K": -101, "900 K": -134}, "with_a_coefficient_of_at_least_100_microvolt_per_K": {"highest_power_factor_over_relaxation_time_1e10_W_per_m_K2_s": {"300 K": 1.8}, "doping_at_that_power_factor_per_cm3": {"300 K": 8e+18}, "seebeck_coefficient_at_that_power_factor_microvolt_per_K": {"300 K": -132}}, "gap_of_these_bands_eV": 1.98}, "structure": {"cell": {"a": 10.85, "b": 3.852, "c": 11.221, "beta": 111.95}, "sites": [["Y", "2e", 0.2019, 0.25, 0.051], ["In", "2e", 0.334, 0.25, 0.4387], ["In", "2e", 0.5962, 0.25, 0.1692], ["In", "2e", 0.9824, 0.25, 0.7048], ["S", "2e", 0.1049, 0.25, 0.4515], ["S", "2e", 0.2396, 0.25, 0.7976], ["S", "2e", 0.5616, 0.25, 0.3961], ["S", "2e", 0.5895, 0.25, 0.9283], ["S", "2e", 0.7606, 0.25, 0.7449], ["S", "2e", 0.9631, 0.25, 0.101]], "relaxed_in": "r²SCAN", "starting_structure": "a calculated one from the Alexandria database"}, "ground_state": {"method": "r²SCAN", "program": "dft", "energy_above_hull_meV_per_atom": 34, "magnetic_order": "none"}, "notes_on_the_results": {"notes": ["The bands are r²SCAN's, corrected by a fit to HSE06's own levels at 36 k-points. Near the edges the fit misses a point that is left out of it by about 5 meV, on average.", "The bands have a gap of 1.98 eV, against a gap of 1.58 eV in r²SCAN with spin–orbit coupling.", "Within 0.3 eV of their bottom, the conduction bands have minima at Γ (one valley) and at the zone-boundary point k = (0.5, 0, −0.5) (one valley, 0.20 eV higher). Here k is in the reciprocal axes of the conventional cell. Valleys with a barrier of under 15 meV between them count as one. Where two bands cross, the interpolation can make the crossing look like a valley.", "The sums count the calculated bands' states within 1.2 eV of the band edges, with BoltzTraP2's limit on the Fermi function's argument (fd._FD_XMAX) set to 60. For the second set, our script finds the mean squared velocity at each energy in bins of 0.005 meV, on up to eight randomly shifted k-meshes.", "BoltzTraP2 interpolated the bands from 425 k-points that symmetry leaves distinct, and misses further points near the edges by about 1 meV. The crystal's lattice planes lie up to 10.4 Å apart, so each k-point near a band edge was put on a line of 12 across the zone, at right angles to those planes. As a check, the sums were repeated with lines of half as many, and with a Fourier series that is smoother from one line to the next, each time with other random shifts. That changes the given tables of Seebeck coefficients and conductivities by 3% or less, with a coefficient's size taken as at least 86 μV/K and at most 500.", "A null Seebeck coefficient at one doping is where the Fermi level would lie over 0.5 eV beyond the gap, which wasn't calculated.", "The highest power factor is sought among the dopings of 10¹⁷ to 10²¹ per cm³ that give the coefficient the carriers' own sign, and leave the Fermi level within 0.5 eV of the gap. At 300 K its coefficient is under 100 μV/K in size, so the carriers' own conduction of heat would leave a poor thermoelectric."]}, "run_times": {"this_property": ["r²SCAN+SOC single point with band energies, 7 runs (20 atoms, 24 k-points): from 10 s (bands at 6 k-points) to 63 s (bands at 30 k-points) on 16 vCPUs, summing to 3.8 min.", "Gaussian-process model of a hybrid's correction to the bands, 3 runs: 1 to 2 s each on 4 vCPUs (Intel Xeon), summing to 5 s.", "HSE06+SOC single point with band energies, 4 runs (20 atoms, 15 k-points, light settings): from 66 s to 3.5 min (both of those: bands at 9 k-points) on 32 vCPUs, summing to 8.9 min.", "r²SCAN+SOC single point with band energies, 3 runs (20 atoms, 24 k-points, bands at 82 k-points): 3.0 to 3.4 min each on 16 vCPUs (Intel Xeon), summing to 9.5 min.", "BoltzTraP2, band interpolation and Boltzmann transport, 3 runs (20 atoms, 15 bands): from 9 s (425 irreducible k-points) to 12 s (284 irreducible k-points) on 4 vCPUs (AMD EPYC), summing to 32 s.", "BoltzTraP2, band interpolation and search for valleys (20 atoms, 15 bands, 185 irreducible k-points): 4 s on 4 vCPUs (AMD EPYC).", "Together these used 8.3 vCPU-hours."]}}